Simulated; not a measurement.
{"formula": "MgInAlTe4", "space_group": "I-4", "property": "point defect", "of": {"defect": "Si on Al's site"}, "method": {"name": "r²SCAN+rVV10 supercell at one k-point, searched from several starting structures in PBEsol, corrected for its size, and set against HSE06's band edges", "program": "VASP 6.6.1, with our DFT code for the band edges and the permittivity, and pydefect 0.10.1 for the correction"}, "notes": ["Charges from +1 to −1 were calculated, in a supercell of 56 atoms whose images lie 12.4 Å apart. There, at one mean-value k-point, away from Γ, VASP relaxed ten defect structures with PBEsol, and then, with r²SCAN+rVV10, the best at each charge that the defect held. A relaxation stops, often at its first step in the second functional, once it is predicted to gain under 4 meV more in the first or 8 meV in the second, and that gain is counted. One that runs out of steps may have up to 50 meV left. The size correction (after Kumagai and Oba) uses a static permittivity of 9.2 to 10.1 by axis.", "Only the nearest neighbours are listed, so longer bonds may be left out.", "The remaining notes are on the crystal's structure and ground state.", "The gap in r²SCAN+rVV10 is typically 20 to 30% too narrow, by our tests.", "With spin–orbit coupling a gap in r²SCAN+rVV10 is usually too narrow, so it needn't be nearer the real one than the gap without."], "caution": "Some of these results are doubtful; see the notes after them.", "structure": {"cell": {"a": 6.198, "c": 12.212}, "sites": [["Mg", "2a", 0, 0, 0], ["In", "2c", 0, 0.5, 0.25], ["Al", "2b", 0, 0, 0.5], ["Te", "8g", 0.2144, 0.2608, 0.6303]], "relaxed_in": "r²SCAN+rVV10", "starting_structure": "a calculated one, made by putting other elements into a structure from the Materials Project or the Crystallography Open Database and relaxing it with the learned potential PET-OMat"}, "values": {"host_band_gap_eV": 2.18, "stable_charges": null, "transition_levels": [{"charges": "+1/0", "above_valence_band_eV": null, "below_conduction_band_eV": null}, {"charges": "0/-1", "above_valence_band_eV": null, "below_conduction_band_eV": null}], "formation_energy_with_fermi_level_at_valence_band_top_eV": {"+1": -0.38, "0": null, "-1": 3.22}, "formation_energy_with_fermi_level_in_mid_gap_eV": null, "growth_for_these_energies": {"favours_the_defect": "most", "chemical_potentials_from_elements_at_0_K_eV": {"Si": -0.26, "Al": -1.26}, "in_equilibrium_with": ["solid MgTe from the Materials Project", "solid InSiTe₃ from the Materials Project"]}, "unpaired_electrons": {"+1": 0, "0": 1, "-1": 0}}, "ground_state": {"method": "r²SCAN+rVV10", "program": "our DFT code", "energy_above_hull_meV_per_atom": 0, "magnetic_order": "none"}, "notes_on_the_results": {"notes": ["Aligned by the mean electrostatic potential, HSE06's valence-band top lies 0.25 eV below r²SCAN+rVV10's, and its conduction-band bottom 0.18 eV above r²SCAN+rVV10's, whose gap is 1.75 eV with the supercell's settings. These values leave out spin–orbit coupling, which narrows the ground state's gap by 0.24 eV. Unless it is said below, a deep level stays put while those edges move, so its depth changes by that edge's shift.", "The charges' crossing (+1/−1) lies 1.80 eV above the valence-band top.", "At a charge of +1, it has 4 Te at 2.54 Å, where Al had 4 Te at 2.63 Å. At a charge of −1, it has 3 Te at 2.64 Å and 1 Mg at 2.93 Å, where Al had 4 Te at 2.63 Å (of which 1 Te is now 4.23 Å away), and lies 1.8 Å off the site. At a charge of 0 the defect has the localised electron. 26% of its orbital is on one Si, with 56% in all on four Te nearby. The Si's 4 bonds to Te, of 2.54 Å, lengthen by 0.13 Å.", "The following capture's numbers are only for information, and aren't settled, since the energy of one of its two charges isn't. At a charge of 0 the defect can capture a hole from the valence-band top, which frees 1.70 eV. The atoms then move, by 3.5 amu^½ Å in mass-weighted distance, and give 0.35 eV to phonons, so the emission peaks at 1.35 eV. Of that relaxation, 0.05 eV is the correction for the cell's size, mostly for the ions' polarisation beyond it. The motion and its forces are only those within the cell. By the forces that set off that motion, the phonons' mean energy is 18 meV, and so the Huang–Rhys factor is 19. That makes the band 0.19 eV wide at half its height in the cold, and 0.32 eV at 300 K. The two states' parabolas cross 1.3 eV up, which is the classical barrier to capture without light. Any error in HSE06's gap passes into these energies.", "At a charge of 0 the electron is loosely trapped. In our tests such ones came out up to 1.1 eV deeper than in HSE06, so that charge's energy and levels aren't settled. That charge may be the lowest in mid-gap, so the energy there isn't settled.", "These numbers aren't settled, and are only for information. The charges that came out stable are +1, 0 and −1. With the Fermi level at the valence-band top, the formation energy came out at 1.32 eV at a charge of 0. A localised carrier's energy is from an orbital of the distorted cell without it, and moves with its band edge from r²SCAN to HSE06. Counted from the valence-band top, the runs put the level (+1/0) at 1.70 eV and the level (0/−1) at 1.90 eV. In mid-gap the formation energy came out at 0.71 eV.", "With the Fermi level less than 0.38 eV above the valence-band top its energy is below zero, so it would form until it had pushed the Fermi level back."], "on_the_method": {"known_error": "Twenty donors' levels were 0.15 eV from measured ones on average, but the seven deeper than 0.1 eV were 0.4 off and the worst 1.4; formation energies were 0.5 eV off for Schottky and Frenkel pairs, nearly all in halides, and a like calculation of neutral oxygen vacancies was 0.8 eV off."}}, "run_times": {"this_property": ["Our DFT code, r²SCAN single point, 2 runs (7 atoms): 9 s (36 k-points) and 17 s (200 k-points) on 4 vCPUs (AMD EPYC).", "Our DFT code, r²SCAN single point with band energies, 2 runs (7 atoms, 36 k-points): 12 s (bands at 27 k-points) and 20 s (bands at 62 k-points) on 4 vCPUs (AMD EPYC).", "Our DFT code, HSE06 single point with band energies (7 atoms, 4×4×4 k-mesh, bands at 2 k-points): 43 s on 16 vCPUs (AMD EPYC).", "Our DFT code, r²SCAN single point with band energies (7 atoms, 75 k-points, bands at 4 k-points): 11 s on 4 vCPUs (Intel Xeon 6975P-C).", "Our DFT code, r²SCAN DFPT Γ-point phonons, permittivity and Born charges with their ground state (7 atoms, 75 k-points, 7×7×7 k-mesh for the density and further k-points of its own for the field's response): 2.9 min on 4 vCPUs (AMD EPYC).", "pydefect, finite-size charge corrections, 12 runs: 2 to 4 s each on 4 vCPUs (AMD EPYC), summing to 36 s.", "Its runs, timed or not, include those on the perfect crystal, and any on an element, but not those behind its hull of competing phases."]}}